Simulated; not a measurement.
{"formula": "KCuAlF6", "space_group": "Pnma", "property": "lattice thermal conductivity", "of": {"temperature_K": 300}, "method": {"name": "harmonic phonons by finite displacements in r²SCAN", "program": "Our DFT code for the forces and phonopy 4.13 for the interpolation, with our own scripts for the force constants and sums", "known_error": "In our tests of r²SCAN, 11 of 136 crystals with a measured structure had an imaginary mode, and in 7 crystals whose lowest mode was at 20i to 73i cm⁻¹, VASP's lay within 9 cm⁻¹ of it."}, "notes": ["Wavevectors q are in the reciprocal axes of the conventional cell.", "The remaining notes are on the crystal's structure and ground state.", "r²SCAN can choose the wrong magnetic order, or give one to a crystal that really has none."], "caution": "Some of these results are doubtful; see the notes after them.", "structure": {"cell": {"a": 6.632, "b": 7.039, "c": 9.739}, "sites": [["K", "4c", 0.0141, 0.25, 0.3814], ["Cu", "4c", 0.1839, 0.25, 0.7382], ["Al", "4a", 0, 0, 0], ["F", "4c", 0.0679, 0.25, 0.0135], ["F", "4c", 0.4252, 0.25, 0.8379], ["F", "8d", 0.1139, 0.5092, 0.8322], ["F", "8d", 0.2387, 0.5574, 0.0751]], "relaxed_in": "r²SCAN", "starting_structure": "a calculated one from the Materials Project"}, "values": {"conductivity_W_per_m_K": null}, "ground_state": {"method": "r²SCAN", "program": "our DFT code", "energy_above_hull_meV_per_atom": 0, "magnetic_order": "antiferromagnetic"}, "notes_on_the_results": {"notes": ["No conductivity was calculated, since the Boltzmann equation needs every phonon to be real.", "There are imaginary modes at 2 of the 8 wavevectors that were calculated. The lowest calculated mode is 25i cm⁻¹ at q = (1/2, 0, 0). It has 79% of its kinetic energy on F and 11% on Al. F moves furthest. So the crystal would probably distort at 0 K, unless zero-point motion prevents it. Heat can make such a structure stable, which harmonic phonons can't show.", "The remaining notes are on the crystal's structure and ground state.", "Without a U, the gap in r²SCAN of a compound with moments on an open d shell can be several times too narrow."]}, "run_times": {"this_property": ["Our DFT code, r²SCAN single point, 140 runs (spin-polarised): from 38 s (36 atoms, 64 k-points) to 2.1 min (72 atoms, 32 k-points) on 16 vCPUs (AMD EPYC), summing to 3.4 h.", "Our DFT code, PBEsol+U single point, 2 runs (36 atoms, 24 k-points, spin-polarised): 38 to 52 s each on 4 vCPUs (AMD EPYC).", "Our DFT code, PBEsol+U single point (36 atoms, 90 k-points, spin-polarised): 31 s on 16 vCPUs (AMD EPYC).", "Our DFT code, PBEsol+U search for the lowest filling of the orbitals (36 atoms, 8 k-points, spin-polarised, light settings): 2.1 min on 4 vCPUs (AMD EPYC).", "Our DFT code, PBEsol+U relaxation (36 atoms, 24 k-points, spin-polarised, 6 steps): 32 s on 16 vCPUs (AMD EPYC).", "Our DFT code, PBEsol+U single point with band energies, 3 runs (36 atoms, 90 k-points, spin-polarised): from 41 s (bands at 13 k-points) to 61 s (bands at 57 k-points) on 16 vCPUs (AMD EPYC), summing to 2.4 min.", "Our DFT code, PBEsol+U DFPT permittivity and Born charges with their ground state (36 atoms, 24 k-points, further k-points of its own for the field's response, spin-polarised): 62 s on 16 vCPUs (AMD EPYC).", "phonopy, phonon spectrum and thermal properties from given force constants (36 atoms): 9 s on 4 vCPUs (AMD EPYC).", "phonopy, phonon density of states from given force constants (36 atoms): 3 s on 4 vCPUs (AMD EPYC).", "Together these used 56 vCPU-hours."]}}